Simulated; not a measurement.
{"formula": "Mg3Ag2Zn", "space_group": "Cmmm", "property": "electric field gradients and quadrupole couplings", "method": {"name": "r²SCAN", "program": "dft", "known_error": "In our tests on 74 crystals, 83 quadrupole couplings of various elements lay typically 10% from the measured ones, and within 25% four times in five, though small ones can be far off."}, "caution": "Some of these results are doubtful; see the notes after them.", "structure": {"cell": {"a": 4.639, "b": 13.941, "c": 3.3}, "sites": [["Mg", "2a", 0, 0, 0], ["Mg", "4i", 0, 0.3341, 0], ["Ag", "4j", 0, 0.1664, 0.5], ["Zn", "2c", 0.5, 0, 0.5]], "relaxed_in": "r²SCAN", "starting_structure": "a calculated one from the Alexandria database"}, "values": {"sites": null}, "ground_state": {"method": "r²SCAN", "program": "dft", "energy_above_hull_meV_per_atom": 19, "magnetic_order": "none"}, "notes_on_the_results": {"notes": ["The gradients are for atoms at rest. Vzz is the tensor's principal value of largest size, in 10²¹ V/m², and η its asymmetry. C_Q is the size of eQVzz/h, for ⁶⁷Zn, which has spin 5/2 and Q = +122 mb (Stone, IAEA, INDC(NDS)-0833, 2021). A site's number counts its element's sites in the structure's order. None is given as a value, since a gradient at Zn didn't settle.", "The gradient at Zn didn't settle, since its Vzz of about +0.21 changes by 0.14 on a coarser mesh of k-points.", "Vzz at other sites: Mg1 −0.41, Mg2 +0.19 (with η = 0.91, so of unsure sign), Ag −0.46.", "At another element's site that isn't called unsure, a coarser mesh of k-points may change the gradient by up to a quarter, or by 0.04 × 10²¹ V/m² where it is small."]}, "run_times": {"this_property": ["r²SCAN single point with electric field gradients (6 atoms, 3,900 k-points): 18 s on 16 vCPUs (AMD EPYC).", "r²SCAN single point with electric field gradients (6 atoms, 1,800 k-points): 24 s on 4 vCPUs (AMD EPYC).", "Together these used 6.4 vCPU-minutes."]}}